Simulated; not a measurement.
{"formula": "Na6MnBr8", "space_group": "Fm-3m", "property": "altermagnetism and spin splitting", "method": {"name": "r²SCAN+U+rVV10 (U = 1.7 eV on Mn)", "program": "dft", "known_error": "Its classing of a given order agreed with a second analysis for all 137 antiferromagnets in our tests, so it is as sure as the calculated order and structure."}, "notes": ["The remaining notes are on the crystal's structure and ground state.", "In our tests on five chlorides and bromides, the gap in r²SCAN with a U was up to 1.5 eV too narrow.", "r²SCAN+U+rVV10 can choose the wrong magnetic order, or give one to a crystal that really has none."], "structure": {"cell": {"a": 11.714}, "sites": [["Na", "24d", 0, 0.25, 0.25], ["Mn", "4a", 0, 0, 0], ["Br", "8c", 0.25, 0.25, 0.25], ["Br", "24e", 0.2329, 0, 0]], "relaxed_in": "r²SCAN+U+rVV10 (U = 1.7 eV on Mn)", "starting_structure": "a calculated one, made by putting other elements into a structure from the Materials Project or the Crystallography Open Database and relaxing it with the learned potential PET-OMat"}, "values": {"is_altermagnet": false, "largest_spin_moment_within_a_sphere_μB": 4.59}, "ground_state": {"method": "r²SCAN+U+rVV10", "program": "dft", "energy_above_hull_meV_per_atom": 3, "magnetic_order": "antiferromagnetic"}, "notes_on_the_results": {"notes": ["In the calculated order, spins are opposed in 2/3 of the Mn–Mn pairs at 8.28 Å and in none at 11.71 Å. The real crystal's pattern can be another.", "It isn't an altermagnet, since a translation takes one spin's atoms to the other's, which makes the two spins' bands the same at every k-point. None of the orders that were searched is one.", "The remaining notes are on the crystal's structure and ground state.", "The spins lie 8.3 Å or more apart and hardly couple, so they would be paramagnetic at all but the lowest temperatures."]}}